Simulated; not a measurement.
{"formula": "FrIn3Cl8", "space_group": "P-3m1", "property": "refractive index and optical absorption", "method": {"name": "r²SCAN+rVV10 by independent particles, moved to HSE06's gap, without excitons, local fields, phonons or spin–orbit coupling", "program": "dft", "known_error": "In our tests on 54 crystals with direct gaps over 1.2 eV, it missed the refractive index measured below the gap by 3% on average, while Abbe numbers were about a quarter too high, and absorption near the edge was often only half the measured."}, "notes": ["The onsets share the error of HSE06's gap. In our tests on 31 oxides and halides of Zn, Cd, Ga, In, Ge, Sn or Sb, HSE06's gap was nearly always narrower than the measured one, by 0.55 eV on average.", "The remaining notes are on the crystal's structure and ground state.", "Nearly all the compounds of Fr from which the hull is built are copies of like elements' compounds, so a missing competing phase is likelier than usual.", "The gap of a halide in r²SCAN+rVV10 is typically 25 to 35% too narrow, by our tests."], "values": {"refractive_index_at_long_wavelengths": 1.65, "electronic_permittivity": 2.73, "refractive_index_at_589_nm": 1.7, "refractive_index_at_589_nm_by_polarisation": {"across c": 1.68, "along c": 1.75}, "birefringence_at_long_wavelengths": 0.056, "birefringence_at_589_nm": 0.07, "abbe_number": 18, "onset_of_direct_absorption_at_1_per_μm_eV": 3.7, "onset_above_band_gap_eV": 0.27, "onset_of_direct_absorption_at_10_per_μm_eV": 4.06, "direct_absorption_at_589_nm_per_μm": 0, "efficiency_of_an_ideal_solar_cell_0.5_μm_thick_by_direct_absorption_percent": 0.5}, "structure": {"cell": {"a": 7.489, "c": 10.367}, "sites": [["Fr", "1a", 0, 0, 0], ["In", "1b", 0, 0, 0.5], ["In", "2d", "1/3", "2/3", 0.1974], ["Cl", "2d", "1/3", "2/3", 0.9694], ["Cl", "6i", 0.162, 0.838, 0.2788]], "relaxed_in": "r²SCAN+rVV10", "starting_structure": "a guess, made by putting other elements into another crystal's structure, with its cell estimated from like compounds, by learned potentials and a fit to DFT's volumes"}, "ground_state": {"method": "r²SCAN+rVV10", "program": "dft", "energy_above_hull_meV_per_atom": 123, "magnetic_order": "none"}, "notes_on_the_results": {"notes": ["Every transition is moved up by 0.57 eV, which makes the least direct gap 3.69 eV, as in HSE06. The band gap in HSE06 is 3.43 eV, and without phonons nothing is absorbed between the two.", "The transition across r²SCAN+rVV10's least direct gap, at A, is allowed: its Kane energy 2|p|²/m is 2.07 eV, as a mean over polarisations (0.00 across c and 6.2 along c).", "Some polarisation reaches 1 per μm at 3.69 eV, and at 4.12 eV all of them do, a spread of 0.43 eV. By axis, it is first reached at 4.12 eV across c and 3.69 eV along c.", "Up to 11 eV, the mean ε₂, smoothed by 0.1 eV, has peaks of 2.3 at 4.3 eV, 2.7 at 5.8 eV, 2.3 at 7.3 eV and 2.5 at 9.9 eV."]}, "run_times": {"this_property": ["HSE06 single point with band energies (12 atoms, 18 k-points, bands at 2 k-points): 22 s on 32 vCPUs (Intel Xeon).", "r²SCAN+rVV10 single point with independent-particle optics, 2 runs (12 atoms, 36 k-points): 3.5 min (1 k-point for the optics, 33 empty bands) and 8.2 min (84 empty bands, k·p interpolation between the k-points) on 4 vCPUs (Intel Xeon).", "Together these used 59 vCPU-minutes."]}}